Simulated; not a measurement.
{"property": "capture of carriers at a defect's level", "host": "4H-SiC", "formula": "SiC", "space_group": "P6_3mc", "defect": "Cl on a site of C next to an interstitial H", "symbol": "Cl_C–H_i", "level": "(+1/0)", "lies_on": "the quasi-cubic site of C", "method": "Every value is calculated by DFT, and not measured, in our plane-wave PAW DFT code. Each is under its method's name: the screened hybrid HSE06; DD-r²SCAN, which is r²SCAN with a share of 1/ε∞ = 0.151 of unscreened exact exchange; the middle-range hybrid HISS; or plain r²SCAN, whose gap is too narrow. The cell has 160 sites, on r²SCAN's lattice, with a shifted 2×2×2 k-mesh and smooth cutoffs centred on 480 eV (HSE06 and HISS) and 510 eV (DD-r²SCAN and r²SCAN). Each charge's start came from a search of many sites, shapes and spins in r²SCAN and HSE06, on an earlier build. HSE06 relaxed those starts. To find two states that a downhill path joins, one charge's structure is then given the other charge and relaxed. Each method relaxed both states at those spins, and followed each along the line through the minima, with closed shells kept unpolarised. Lower electronic states were searched for at both minima's structures, and not at the other points. The points take a looser SCF tolerance than the default, which moved a test's energy by under 0.2 meV. Where the carrier leaves its orbital on the defect, the difference of the two curves is extended as a straight line. Levels have Kumagai and Oba's correction (Phys. Rev. B 89, 195205), and count from that method's own band edges. The ions beyond the cell are added, as a second vibration that a point charge displaces, to the relaxation energies, Huang–Rhys factors, light, barriers and cross-sections. Cross-sections follow Alkauskas, Yan and Van de Walle (Phys. Rev. B 90, 075202), on each method's anharmonic curves. All take HSE06's electron–phonon coupling with the bands within 26 meV of the edge, uncorrected for the cell's charge, and a point charge's Sommerfeld factor at HSE06's harmonic mean mass. That analysis is by our own code. There is no spin–orbit coupling, dispersion term, vibrational entropy or narrowing of the gap by vibrations.", "lab_check": {"result": "This kind missed most of the marks that were set before it was compared with measurements. Only its levels passed. The figures are HSE06's, mostly for Si, Ge and GaN, and no gate oxide or silicon nitride was checked.", "levels": "Passed in HSE06 and DD-r²SCAN, and missed in the other two. 55 of 57 were found, and missed by 0.13 eV on average (10% of the gap), and by up to 0.67. DD-r²SCAN's missed by 0.13, HISS's by 0.18 and r²SCAN's by 0.28. Differences within a host missed by 0.14 eV, which is 90% of their mean size, though those over 0.2 eV had the right sign in 93% of pairs. The only three in oxides (Ga₂O₃ and ZnO) were all about 0.4 eV too shallow (34 to 71% of their depth). HSE06's gaps of GaN and AlN are 8% too narrow, and the other hybrids' 5 to 16% too wide. Oxides' gaps may be further off.", "relaxation_energies": "Missed. 20 were too large by 0.17 eV on average (53% of the measured mean), as an offset and not a factor, and the other hybrids' were larger still. In GaN about 0.07 eV of that comes from how the measured ones are defined. Changes within a host were good to 28%, and those over 0.1 eV had the right sign in 96% of pairs. Ten phonon energies were 37% too low, largely as they leave out the ions beyond the cell.", "light": "Missed. All 16 energies were too low, by 0.45 eV on average (17%; DD-r²SCAN's missed by 12% and HISS's by 11%) and by up to 1.3 in ZnO, though changes over 0.2 eV within a host all had the right sign. Ten widths in GaN were within 11% on average, but their order was unreliable.", "cross_sections": "Missed badly. 30 of 44 got a value. The 16 that release under three times their relaxation energy were off by a median factor of 10, and by up to 10⁵. The other 14 were off by a median factor of about 6,000, and by up to 10¹⁰ or more, nearly all too low, as were all 7 at attractive centres.", "barriers": "Missed. The cross-sections' own had a value for only 11, which missed by 0.02 eV on average, or as much as their size. Of the 16 classical barriers on the curves, 8 were under 0.1 eV, and the rest were 0.12 to 2.3 eV. So a high barrier or a small cross-section here doesn't show that the real capture is slow."}, "known_error": "A random sample, of 69 levels of 25 defects, was repeated in HSE06 in a cell about twice as large, at one k-point. In gaps over 2 eV the levels moved by 0.3% of the gap on average, the relaxation energies by 1.5% of their mean and the barriers by 5% of theirs. In narrower gaps those were 1.3%, 7% and 27%, the last mostly in a few cases. Cross-sections typically moved under twofold, but at worst by over 10⁵ (in Ge). By the later, fuller set of those repeats, about one in nine distances between the minima, and one in seven Huang–Rhys factors, moved by 10% or more. Searching 26 crossings in all coordinates changed their barriers by about 20% of their mean, and lowered 5 by over 0.1 eV. In a small cell, VASP's HSE06 repeated 172 sums of the two relaxation energies to 0.3% of their mean in the wider gaps, and to 0.5% in the narrower. In one more it ended in another electronic state, and was 55% higher. A barrier that rests on an extended curve is rough. Searching 61 defects again, with three times the random moves, found a lower state at 7 of their 183 stable charges (4%).", "definitions": "Q is the mass-weighted distance along the straight line from the higher charge's minimum (x = 0) to the lower's (x = 1). A charge's relaxation energy is its energy at the other's structure above its own minimum. Its phonon energy is from the cell's curvature along Q about that minimum, and its Huang–Rhys factor counts the phonons in its relaxation. A barrier on the curves is the least classical energy at which the two states meet, with the carrier at its band's edge. Tunnelling or a crossing off the line can make a real activation energy far lower, and a repulsive centre's field adds to it. Marcus's is (released − λ)²/4λ, for the mean relaxation energy λ, where the two are within twofold. A capture is inverted if it releases more than the final charge's relaxation energy. Light's energies are vertical ones, between the level and that band's edge. They're given where they lie in the gap and both charges keep the carrier on the defect, and don't show that it glows. A width is at half height, for a Gaussian. It takes one vibration along the line for all those in the cell, and so is narrower than they would give wherever soft and stiff ones both take part. A cross-section is for direct capture by many phonons alone, into one final structure, and is the coefficient over √(3kT/m), with the density-of-states mass. It leaves out capture through excited or hydrogen-like states, other vibrations, Auger capture and light, so a real one can be far larger. The carrier is taken to be in its band, though many oxides trap holes by themselves. A host's atom between the sites, with an empty site beside it, has sometimes just swung aside by about 1 Å, with its bonds whole. A small v is a vacancy.", "notes_with_values_in_HSE06_unless_they_name_another_method": ["Some of these results are doubtful; see the notes after them."], "band_gap_eV": {"HSE06": 3.14, "DD-r²SCAN": 3.5, "HISS": 3.68, "r²SCAN": 2.61}, "level_above_valence_band_eV": {"HSE06": 2.69, "DD-r²SCAN": 2.89, "HISS": 3.12, "r²SCAN": 2.28}, "distance_between_the_minima_u½Å": {"HSE06": 1.05, "DD-r²SCAN": 1.06, "HISS": 1.1, "r²SCAN": 1.0}, "longest_move_of_an_atom_Å": {"HSE06": 0.14, "DD-r²SCAN": 0.14, "HISS": 0.14, "r²SCAN": 0.14}, "part_of_each_relaxation_energy_from_ions_beyond_the_cell_eV": 0.09, "states": [{"charge": 1, "net_spin_μB": 1, "structure_in_HSE06": "One H lies between the sites, with 1 Si at 1.47 Å. One Cl lies on a 4-fold site of C, with 4 Si at 2.21 to 2.52 Å. Those two atoms are 3.95 Å apart.", "relaxation_energy_eV": {"HSE06": 0.48, "DD-r²SCAN": 0.54, "HISS": 0.6, "r²SCAN": 0.43}, "phonon_energy_meV": {"HSE06": 50, "DD-r²SCAN": 54, "HISS": 56, "r²SCAN": 50}, "Huang_Rhys_factor": {"HSE06": 8.5, "DD-r²SCAN": 9.0, "HISS": 9.9, "r²SCAN": 7.7}}, {"charge": 0, "net_spin_μB": 0, "structure_in_HSE06": "One H lies between the sites, with 1 Si at 1.47 Å. One Cl lies on a 4-fold site of C, with 4 Si at 2.20 to 2.66 Å. Those two atoms are 3.95 Å apart. Of the host's other atoms, these have drawn together: Si–Si from 3.08 to 2.42 Å and Si–Si from 3.08 to 2.44 Å.", "relaxation_energy_eV": {"HSE06": 0.32, "DD-r²SCAN": 0.37, "HISS": 0.41, "r²SCAN": 0.28}, "phonon_energy_meV": {"HSE06": 50, "DD-r²SCAN": 53, "HISS": 56, "r²SCAN": 47}, "Huang_Rhys_factor": {"HSE06": 5.3, "DD-r²SCAN": 6.0, "HISS": 6.5, "r²SCAN": 4.8}}], "electron_capture": {"reaction": "Cl_C–H_i(+1) + e⁻ → Cl_C–H_i(0)", "centre": "attractive", "energy_released_eV": {"HSE06": 0.45, "DD-r²SCAN": 0.61, "HISS": 0.56, "r²SCAN": 0.33}, "barrier_on_the_curves_eV": {"HSE06": 0.02, "DD-r²SCAN": 0.08, "HISS": 0.03, "r²SCAN": 0.0}, "Marcus's_barrier_eV": {"HSE06": 0.0, "DD-r²SCAN": 0.01, "HISS": 0.0, "r²SCAN": 0.0}, "emitted_light_eV": {"HSE06": 0.13, "DD-r²SCAN": 0.25, "HISS": 0.15}, "absorbed_light_that_frees_the_carrier_eV": {"HSE06": 0.93, "DD-r²SCAN": 1.15, "HISS": 1.16, "r²SCAN": 0.76}, "doubts_on_the_cross_section": "A value over 1.2e-13 cm² passes what s-wave scattering allows at 300 K, so it only shows that the capture is very fast.", "direct_multiphonon_cross_section_at_300_K_cm²": {"HSE06": 2.4e-13, "DD-r²SCAN": 1e-13, "HISS": 2.3e-13, "r²SCAN": 3.3e-13}, "its_range_among_the_hybrids_in_decades": 0.4, "in_HSE06": {"coupling_eV_per_u½Å": 0.12, "coupling_taken_at": "Cl_C–H_i(0)", "Sommerfeld_factor_at_300_K": 9.5, "coefficient_at_300_K_cm³_per_s": 4.7e-06, "cross_section_cm²": {"150 K": 4.5e-13, "450 K": 1.7e-13}, "its_activation_energy_near_300_K_eV": -0.02}}, "hole_capture": {"reaction": "Cl_C–H_i(0) + h⁺ → Cl_C–H_i(+1)", "centre": "neutral", "energy_released_eV": {"HSE06": 2.69, "DD-r²SCAN": 2.89, "HISS": 3.12, "r²SCAN": 2.28}, "barrier_rests_on_an_extended_curve_in": "HSE06, DD-r²SCAN, HISS and r²SCAN", "barrier_on_the_curves_eV": {"DD-r²SCAN": "over 2.5", "HISS": "over 2.5"}, "Marcus's_barrier_eV": {"HSE06": "over 2.5", "DD-r²SCAN": "over 2.5", "HISS": "over 2.5", "r²SCAN": "over 2.5"}, "emitted_light_eV": {"HSE06": 2.21, "DD-r²SCAN": 2.35, "HISS": 2.52, "r²SCAN": 1.85}, "its_width_at_0_K_eV": {"HSE06": 0.46, "DD-r²SCAN": 0.48, "HISS": 0.51, "r²SCAN": 0.44}, "absorbed_light_that_frees_the_carrier_eV": {"HSE06": 3.01, "DD-r²SCAN": 3.26, "HISS": 3.53, "r²SCAN": 2.56}, "doubts_on_the_cross_section": "In HSE06 the capture releases over three times its relaxation energy, where one vibration gives far too little, and other routes usually take over.", "direct_multiphonon_cross_section_at_300_K_cm²": {"HSE06": "under 1e-24", "DD-r²SCAN": "under 1e-24", "HISS": "under 1e-24", "r²SCAN": "under 1e-24"}, "in_HSE06": {"coupling_eV_per_u½Å": 0.0059, "coupling_taken_at": "Cl_C–H_i(+1)", "Sommerfeld_factor_at_300_K": 1.0}}, "agreement_between_methods": {"the_level_lies": {"in the gap's upper half": "HSE06, DD-r²SCAN, HISS and r²SCAN"}, "the_lower_barrier_on_the_curves_is": {"the electron's": "HSE06, DD-r²SCAN, HISS and r²SCAN"}, "the_electron's_capture_is": {"inverted": "HSE06, DD-r²SCAN, HISS and r²SCAN"}, "the_hole's_capture_is": {"inverted": "HSE06, DD-r²SCAN, HISS and r²SCAN"}, "range_of_λ_among_the_hybrids_as_percent_of_its_mean": 23}, "atoms_in_HSE06": {"orbital_that_takes_the_carrier": "By Löwdin's projections at x = 0.5 and one k-point, which can make like atoms differ, it has 35% on Si7 (mostly p), and 25% on the half of the atoms that is furthest from the defect.", "bonds_and_near_distances_that_change_most_Å_from_+1_to_0": ["Si7–Si9 2.601 → 2.423", "Si7–Si10 2.613 → 2.438", "Si7–Cl1 2.518 → 2.655", "Si9–C8 1.891 → 1.946", "Si10–C9 1.887 → 1.940", "Si8–C7 1.871 → 1.845"], "columns": "atom | place at x = 0, in Å from the defect's middle | move to x = 1, in Å | moments at x = 0 and 1, in μB | Bader charges likewise", "nearest_atoms": ["H1 | -1.60 -0.92 0.71 | 0.01 0.00 0.00 | 0.00 0.00 | -0.77 -0.77", "Cl1 | 1.60 0.92 -0.71 | 0.00 0.00 0.00 | 0.03 0.00 | -0.89 -0.89", "Si1 | -0.42 -0.24 0.14 | 0.01 0.00 -0.01 | 0.00 0.00 | 2.84 2.84", "Si2 | -1.51 -2.64 -0.04 | 0.00 0.00 0.00 | 0.00 0.00 | 2.85 2.85", "Si3 | -3.04 0.02 -0.04 | 0.00 0.00 0.00 | 0.00 0.00 | 2.85 2.85", "C1 | -1.49 -2.66 1.87 | 0.00 0.00 0.00 | 0.00 0.00 | -2.82 -2.82", "C2 | -3.05 0.05 1.87 | 0.00 0.00 0.00 | 0.00 0.00 | -2.82 -2.83", "C3 | -3.06 -1.76 -0.70 | 0.00 0.00 0.00 | 0.00 0.00 | -2.84 -2.84", "Si4 | 3.40 -0.11 0.06 | -0.01 0.00 -0.01 | 0.01 0.00 | 2.85 2.84", "Si5 | 1.60 0.92 -2.95 | 0.00 0.00 0.03 | 0.01 0.00 | 2.86 2.86", "C4 | 0.07 0.04 1.90 | 0.00 0.00 0.00 | 0.00 0.00 | -2.83 -2.83", "C5 | 0.08 -1.80 -0.71 | 0.00 0.00 0.00 | 0.00 0.00 | -2.85 -2.86", "C6 | -1.52 0.96 -0.71 | -0.01 -0.01 0.00 | 0.00 0.00 | -2.85 -2.86", "Si6 | -3.03 -1.75 2.48 | 0.00 0.00 0.00 | 0.00 0.00 | 2.85 2.85", "Si7 | 1.59 3.29 0.15 | 0.00 0.14 0.03 | 0.28 0.00 | 2.44 1.97", "C7 | 0.01 3.61 -0.70 | -0.02 -0.02 -0.02 | 0.04 0.00 | -2.92 -2.93", "Si8 | 0.05 3.60 -2.57 | 0.00 -0.01 0.00 | 0.02 0.00 | 2.88 2.88", "Si9 | 0.07 5.39 -0.03 | 0.07 -0.04 0.01 | 0.08 0.00 | 2.83 2.79", "Si10 | 3.13 5.40 -0.04 | -0.07 -0.03 0.01 | 0.07 0.00 | 2.83 2.79", "C8 | -1.49 6.25 -0.67 | 0.02 -0.01 0.01 | 0.02 0.00 | -2.86 -2.85", "C9 | 4.67 6.27 -0.67 | -0.02 -0.01 0.01 | 0.01 0.00 | -2.86 -2.85"]}, "curves_in_HSE06": {"columns": "x | Q in u½Å | the cell's energy in eV above its own minimum, of Cl_C–H_i(+1) | of Cl_C–H_i(0). Brackets mark a point that the curve leaves out, as one charge's electrons are changing their state there or before it, and a dash one that wasn't obtained.", "points": ["-3.14 | -3.30 | 2.645 | –", "-2.53 | -2.66 | 1.582 | (2.070)", "-1.47 | -1.54 | 0.529 | (0.977)", "-0.63 | -0.66 | 0.116 | 0.497", "0.00 | 0.00 | 0.000 | 0.229", "0.25 | 0.26 | 0.022 | 0.141", "0.50 | 0.52 | 0.091 | 0.069", "0.75 | 0.79 | 0.213 | 0.019", "1.00 | 1.05 | 0.392 | 0.000", "1.70 | 1.78 | 1.242 | 0.198", "2.18 | 2.29 | 2.161 | 0.641", "2.66 | 2.80 | (3.412) | 1.433", "3.14 | 3.30 | (5.002) | 2.633"]}, "host_crystal": {"primitive_cell_Å": ["3.0779 0.0000 0.0000", "-1.5390 2.6655 0.0000", "0.0000 0.0000 10.0772"], "supercell_matrix": [[0, 4, 0], [2, -1, -1], [-5, -2, 0]], "nearest_image_Å": 12.3, "means_over_directions_in_r²SCAN": {"optical_permittivity": 6.64, "static_permittivity": 10.0, "mean_longitudinal_optical_phonon_meV": 121}, "masses_of_one_band_and_valley_in_HSE06": {"electron": {"density_of_states": 0.35, "harmonic_mean": 0.34}, "hole": {"density_of_states": 1.6, "harmonic_mean": 0.68}}}, "notes_on_the_results": {"notes_with_values_in_HSE06_unless_they_name_another_method": ["This Cl_C–H_i(0) lies 0.06 eV above the lowest that was found at that charge, which lies on the hexagonal site of C. The level between the two charges' lowest states, which needs a change of site, is at 2.63 eV from the valence band's edge.", "In HSE06, DD-r²SCAN, HISS and r²SCAN part of the carrier's orbital lies far from the defect's middle, so its values may depend on the cell's size."]}, "run_times": ["HSE06 relaxation and search for lower electronic states in our DFT code, 4 runs (161 atoms): 26 to 31 s each on one H100.", "HSE06 in our DFT code: both charges' relaxations, the points of both curves, and the searches for lower electronic states (161 atoms): 236 s on one H100.", "HSE06 relaxation of the perfect supercell, and band edges in the primitive cell, in our DFT code (160 atoms): 14 s on one H200.", "HSE06 electron–phonon couplings with the band edges in our DFT code (161 atoms): 134 s on one H100.", "DD-r²SCAN in our DFT code: both charges' relaxations, the points of both curves, and the searches for lower electronic states (161 atoms): 339 s on one H100.", "DD-r²SCAN relaxation of the perfect supercell, and band edges in the primitive cell, in our DFT code (160 atoms): 15 s on one H200.", "HISS in our DFT code: both charges' relaxations, the points of both curves, and the searches for lower electronic states (161 atoms): 266 s on one H100.", "HISS relaxation of the perfect supercell, and band edges in the primitive cell, in our DFT code (160 atoms): 38 s on one H200.", "r²SCAN in our DFT code: both charges' relaxations, the points of both curves, and the searches for lower electronic states (161 atoms): 1,330 s on 32 vCPUs (AMD EPYC 9755).", "r²SCAN relaxation of the perfect supercell, and band edges in the primitive cell, in our DFT code (160 atoms): 17 s on 32 vCPUs (AMD EPYC)."]}